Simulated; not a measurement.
{"formula": "RhGe", "space_group": "P2_13", "property": "Seebeck coefficient against doping and temperature", "of": {"carriers": "holes"}, "method": {"name": "Boltzmann equation at a constant relaxation time, on r²SCAN's bands with spin–orbit coupling", "program": "The DFT code and BoltzTraP2 26.3.1", "known_error": "In our tests on six undoped semimetals at 300 K, it had the wrong sign in four, and missed the measured coefficients by 9 to 177 μV/K. In later tests with the DFT code on ScAs and WSi₂, whose bands overlap by over 1 eV, it had the right signs, and missed their small coefficients by up to 7 μV/K. Our only test on a doped crystal whose bands overlap by over 0.1 eV in r²SCAN was Cu₃SbSe₄, which is really a semiconductor, and there it missed measured coefficients by up to 340 μV/K."}, "notes": ["BoltzTraP2 interpolated the bands from 685 k-points that symmetry leaves distinct, and misses further points near the edges by about 2 meV.", "Each mass is that of one parabolic band with as many holes and the same conductivity or Seebeck coefficient. Those are of the holes alone, and count the undoped crystal's own among them.", "While one sign of carrier conducts, the coefficient depends on how the relaxation time changes with energy, and not on its length. The second set of values has scattering in proportion to the density of states, which in doped crystals missed measurements by more, nearly always falling short, and sometimes had the wrong sign. Among undoped semimetals it had the measured sign in CoSi, NbP, NbAs, TaAs and ScAs, but on r²SCAN's bands not in Fe₂VAl.", "Doping only moves the Fermi level in the static crystal's bands, which is crude at 10²¹ per cm³. Phonon drag and polarons are left out, and whether the crystal can be so doped or so heated isn't calculated.", "The remaining notes are on the crystal's structure and ground state.", "A real form can lie above another if it is made at high pressure or temperature. DFT can also misrank two forms, as r²SCAN puts rutile above anatase, and hcp Co above bcc."], "caution": "Some of these results are doubtful; see the notes after them.", "values": {"net_doping_per_cm3": [1e+18, 1e+19, 1e+20, 1e+21], "seebeck_coefficient_microvolt_per_K": {"300 K": [19, 19, 22, 38], "600 K": [29, 30, 33, 52], "900 K": [19, 20, 23, 46]}, "seebeck_coefficient_with_scattering_by_density_of_states_microvolt_per_K": {"300 K": [-16, -17, -20, -33], "600 K": [-29, -29, -30, -40], "900 K": [-36, -36, -37, -44]}, "conductivity_over_relaxation_time_1e18_per_ohm_m_s": {"300 K": [55, 55, 57, 75], "600 K": [60, 60, 61, 74], "900 K": [67, 67, 68, 76]}, "undoped_seebeck_coefficient_microvolt_per_K": {"300 K": 19, "600 K": 29, "900 K": 19}, "undoped_seebeck_coefficient_with_scattering_by_density_of_states_microvolt_per_K": {"300 K": -16, "600 K": -29, "900 K": -36}, "undoped_conductivity_over_relaxation_time_1e18_per_ohm_m_s": {"300 K": 55, "600 K": 60, "900 K": 67}, "undoped_carriers_of_each_sign_per_cm3": {"300 K": 4.6e+20, "600 K": 5.9e+20, "900 K": 8e+20}, "fermi_level_below_the_valence_band_top_eV": {"300 K": [0.18, 0.18, 0.19, 0.25], "600 K": [0.16, 0.16, 0.17, 0.23], "900 K": [0.13, 0.13, 0.14, 0.2]}, "conductivity_mass_in_electron_masses": {"300 K": [0.41, 0.41, 0.42, 0.57], "600 K": [0.53, 0.53, 0.54, 0.68], "900 K": [0.71, 0.71, 0.72, 0.84]}, "seebeck_mass_in_electron_masses": {"300 K": [1.4, 1.4, 1.4, 2.3], "600 K": [1.7, 1.7, 1.8, 2.2], "900 K": [2.0, 2.0, 2.0, 2.2]}, "highest_power_factor_over_relaxation_time_1e10_W_per_m_K2_s": {"300 K": 11, "600 K": 20, "900 K": 16}, "doping_at_that_power_factor_per_cm3": {"300 K": 1e+21, "600 K": 1e+21, "900 K": 1e+21}, "seebeck_coefficient_at_that_power_factor_microvolt_per_K": {"300 K": 38, "600 K": 52, "900 K": 46}, "overlap_of_these_bands_eV": 0.49}, "structure": {"cell": {"a": 4.906}, "sites": [["Rh", "4a", 0.1172, 0.1172, 0.1172], ["Ge", "4a", 0.8337, 0.8337, 0.8337]], "relaxed_in": "r²SCAN", "starting_structure": "a calculated one from the Materials Project"}, "ground_state": {"method": "r²SCAN", "program": "dft", "energy_above_hull_meV_per_atom": 66, "magnetic_order": "none"}, "notes_on_the_results": {"notes": ["The undoped crystal's own electrons and holes change the coefficient by 10 μV/K or more up to 10²¹ per cm³ at 300 K, up to 10²¹ at 600 K and up to 10²¹ at 900 K, and the second set's often at heavier doping and lower temperature too. Those values hang on the overlap, and on giving electrons and holes the same relaxation time. HSE06 gives these bands no gap.", "The bands have an overlap of 0.49 eV, against an overlap of 0.53 eV without spin–orbit coupling. A narrow gap or an overlap can change much with the method, and these results with it.", "Within 0.3 eV of their top, the valence bands have maxima at M (3 valleys, shared by 2 bands), at a point near k = (0.17, 0.17, 0.17) (8 valleys, in one spin–orbit branch, 0.20 eV lower) and at a point near k = (0.15, 0.15, 0.15) (8 valleys, in one spin–orbit branch, 0.23 eV lower). Here k is in the reciprocal axes of the conventional cell. Valleys with a barrier of under 15 meV between them count as one. Where the coupling parts the spins, a valley that is named for a point may lie beside it.", "If the real crystal has a gap, even HSE06 may leave it too narrow or closed, since the structure was relaxed without one, which can move the bonds that set it.", "The undoped values hang on the overlap, and the coefficient above all on the assumption that electrons and holes have the same relaxation time. At 300, 600 and 900 K the two sets disagree even in its sign, so the bands alone don't settle it.", "The highest power factor is sought among the dopings of 10¹⁷ to 10²¹ per cm³ that give the coefficient the carriers' own sign, and leave the Fermi level within 0.5 eV of the overlap. At 300, 600 and 900 K it is still rising at one of those limits. At 300, 600 and 900 K its coefficient is under 100 μV/K in size, so the carriers' own conduction of heat would leave a poor thermoelectric.", "The remaining notes are on the crystal's structure and ground state.", "The crystal lies 66 meV per atom above another structure of this formula, a measured one (COD 9008941) in space group Pnma."]}, "run_times": {"this_property": ["r²SCAN+SOC single point with band energies, 4 runs (8 atoms, 432 k-points): from 14 s (bands at 35 k-points) to 38 s (bands at 241 k-points) on 16 vCPUs (AMD EPYC), summing to 1.9 min.", "BoltzTraP2, band interpolation and Boltzmann transport (8 atoms, 18 bands, 685 irreducible k-points): 32 s on 4 vCPUs (Intel Xeon).", "BoltzTraP2, band interpolation and search for valleys (8 atoms, 18 bands, 685 irreducible k-points): 28 s on 4 vCPUs (Intel Xeon).", "Together these used 34 vCPU-minutes."]}}